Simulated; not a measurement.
{"formula": "KTe2F9", "space_group": "P-1", "property": "one free layer's structure and bands, and the energy to peel it off the crystal", "method": {"name": "r²SCAN+rVV10, with HSE06 for the gap that is marked so", "program": "dft", "known_error": "In our tests its exfoliation energies lay within the wide scatter of measurements for three crystals and 35% under the one measurement for a fourth, the gaps of 11 monolayers were on average a fifth narrower than tunnelling spectra give on a substrate (which itself narrows them), and the ionisation energies of three dichalcogenides were within 0.15 eV of the usual values on a substrate, so that with the narrow gaps their affinities came out 0.4 to 0.6 eV too large, while wide-gap BN's ionisation energy was 1.5 eV too small. Those tests were all without HSE06."}, "notes": ["Energies are for each Å² that the layer has in the crystal.", "Here k is in the reciprocal vectors of the layer's cell.", "The layer's other figures leave out spin–orbit coupling.", "The shortest contact between the crystal's layers is Te–F.", "The layer was relaxed with about 14 Å of vacuum between its images, keeping its symmetry, and wasn't tested for distortions or unstable vibrations. Its cell is converged to about 0.3% by its stress, with any steps made between relaxations in fixed cells.", "The space group and the ground state are the bulk crystal's, as are the sizes of the errors in the later notes, though their warnings about the method hold for the layer too.", "The remaining notes are on the crystal's structure and ground state.", "The gap of a halide in r²SCAN+rVV10 is typically 25 to 35% too narrow, by our tests."], "caution": "Some of these results are doubtful; see the notes after them.", "values": {"exfoliation_energy_meV_per_Å2": null, "exfoliation_energy_without_relaxing_the_layer_meV_per_Å2": 40.0, "layer_band_gap_eV": null, "layer_spacing_in_the_crystal_Å": 8.78, "shortest_contact_between_layers_Å": 2.49}, "structure": {"free_layer": {"layer_group_in_its_standard_setting": "p-1", "cell": {"a": 4.614, "b": 8.546, "gamma": 97.14}, "columns": ["element", "x", "y", "height_Å"], "atoms": [["K", 0.874, 0.7223, -0.175], ["K", 0.126, 0.2777, 0.175], ["Te", 0.2405, 0.5341, -3.015], ["Te", 0.4315, 0.0479, -2.643], ["Te", 0.5685, 0.952, 2.643], ["Te", 0.7595, 0.4659, 3.015], ["F", 0.0001, 0.4678, -4.523], ["F", 0.8041, 0.0985, -3.548], ["F", 0.071, 0.7313, -3.03], ["F", 0.2875, 0.2998, -2.613], ["F", 0.8873, 0.4652, -2.104], ["F", 0.5888, 0.8651, -2.072], ["F", 0.636, 0.1586, -1.245], ["F", 0.1567, 0.0005, -1.166], ["F", 0.3419, 0.5743, -1.075], ["F", 0.6581, 0.4257, 1.075], ["F", 0.8433, 0.9995, 1.166], ["F", 0.364, 0.8414, 1.245], ["F", 0.4112, 0.1349, 2.072], ["F", 0.1126, 0.5348, 2.104], ["F", 0.7125, 0.7002, 2.613], ["F", 0.929, 0.2687, 3.03], ["F", 0.1959, 0.9015, 3.548], ["F", 0.9999, 0.5322, 4.523]], "relaxed_in": "r²SCAN+rVV10"}, "bulk_crystal": {"cell": {"a": 4.608, "b": 9.14, "c": 9.312, "alpha": 108.12, "beta": 94.77, "gamma": 96.7}, "sites": [["K", "2i", 0.1222, 0.2636, 0.0391], ["Te", "2i", 0.1372, 0.4126, 0.6777], ["Te", "2i", 0.3755, 0.9606, 0.6927], ["F", "2i", 0.0698, 0.4185, 0.3442], ["F", "2i", 0.1436, 0.5902, 0.1856], ["F", "2i", 0.1406, 0.9581, 0.8596], ["F", "2i", 0.2103, 0.7304, 0.4604], ["F", "2i", 0.2285, 0.2355, 0.7509], ["F", "2i", 0.2688, 0.049, 0.4146], ["F", "2i", 0.3457, 0.5623, 0.8682], ["F", "2i", 0.3624, 0.8971, 0.1451], ["F", "2i", 0.4885, 0.2065, 0.2594]], "relaxed_in": "r²SCAN+rVV10", "starting_structure": "a calculated one from the Materials Project"}}, "ground_state": {"method": "r²SCAN+rVV10", "program": "dft", "energy_above_hull_meV_per_atom": 0, "magnetic_order": "none"}, "notes_on_the_results": {"notes": ["As the free layer relaxes it breaks or forms bonds (F–K goes from 3.66 to 2.89 Å), so it's no longer the crystal's layer. So the relaxed layer's figures are unreliable, and none is given as a value. Its structure is given as its runs left it.", "The layer changes its shape when it's freed, with atoms moving by up to 0.7 Å.", "The layer's gap comes out indirect, with its valence top at k = (0.5, −0.5) and its conduction bottom at Γ, but by under 0.1 eV, too little for the method to settle.", "In HSE06, by the DFT code, at the same positions and without spin–orbit coupling, the layer's gap is 5.94 eV, indirect by 0.10 eV. The crystal's gap in HSE06 is 6.14 eV.", "In the DFT code's r²SCAN+rVV10, the layer's gap is 4.97 eV with spin–orbit coupling and 5.03 eV without."]}, "run_times": {"this_property": ["r²SCAN+rVV10 single point, 16 runs (24 atoms): from 9 s to 14 s (both of those: 60 k-points) on 16 vCPUs, summing to 3.0 min.", "r²SCAN+rVV10 relaxation in a fixed cell, 8 runs (24 atoms, 15 k-points, cell with vacuum): from 16 s (6 steps) to 24 s (10 steps) on 16 vCPUs (AMD EPYC), summing to 2.6 min.", "r²SCAN+rVV10 single point, 4 runs (24 atoms): from 8 s (12 k-points, cell with vacuum) to 11 s (60 k-points) on 16 vCPUs (AMD EPYC), summing to 39 s.", "r²SCAN+rVV10 single point with band energies, 4 runs (24 atoms, 15 k-points, cell with vacuum): from 18 s (bands at 44 k-points) to 25 s (bands at 57 k-points) on 16 vCPUs (AMD EPYC), summing to 85 s.", "HSE06 single point with band energies (24 atoms, 8 k-points, bands at 2 k-points, cell with vacuum): 24 s on 32 vCPUs (AMD EPYC).", "HSE06 single point with band energies (24 atoms, 16 k-points, bands at 1 k-point): 16 s on 16 vCPUs (AMD EPYC).", "r²SCAN+rVV10+SOC single point with band energies (24 atoms, 12 k-points, bands at 13 k-points, cell with vacuum): 33 s on 16 vCPUs (AMD EPYC).", "Together these used 2.5 vCPU-hours."]}}